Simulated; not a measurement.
{"material": "amorphous Ge₄₈Se₅₂", "family": "infrared chalcogenide glasses", "design": {"base": "Ge", "second": "Se", "second_percent": 52, "third": null, "third_percent": 0, "fourth": null, "fourth_percent": 0}, "nominal_atomic_percent": {"Ge": 48.0, "Se": 52.0}, "method": "A learned potential (a NEP) cooled 6 melts of about 100 atoms (starting temperature 1200 K) at 0.7 K/ps, under 0.3 GPa, and another, PET-MAD, annealed them. r²SCAN+rVV10 then relaxed each glass's atoms and volume at 0 K. The melts were cooled under a load, which was chosen to bring six trial glasses near their measured densities. So fast a quench leaves more disorder than a real glass has, and the composition may really crystallise or unmix. VASP then calculated the cells in r²SCAN+rVV10 at one k-point, without spin. A cell counts as relaxed if no force is over 0.15 eV/Å. A learned potential proposes how the ions follow a strain or a field, and directions in which it slides are pinned. That can leave one cell's modulus a fifth too high. The moduli are Voigt's averages, an upper bound. Neighbours are counted within 0.4 Å of the sum of their covalent radii but not across four-membered rings, and their means are over the atoms. The mean bond length averages each kind of bond's median. The formation energy is from the elements' crystals and molecules, whose runs had their own cutoff and k-meshes, with no correction. The electrons' responses are plain r²SCAN's. The spectrum is of independent electrons on a finer mesh, with the empty bands raised by HSE06's shift. Tauc's line is fitted where α is 100,000 to 400,000 per cm. The index is at 1550 nm, from that spectrum alone. The index leaves out the defects' absorption, below the Tauc gap or under 0.25 eV in r²SCAN. A nearly gapless cell's index can be a fifth from the others'.", "check_against_measurements": {"summary": "Against measurements on chalcogenide films and glasses, this method's mean error, and its root-mean-square error in a change, were: density 3% low and 4% (32 cases, and 1 with no value); Young's modulus 14% low and 20% (32 cases); index 7% high and 11% (18 cases); dielectric constant κ 4% high and 24% (8 cases, and 2 with no value); Tauc gap 22% low and 29% (27 cases). Over amorphous materials of all sorts, they were 1% high and 2% for 50 bond lengths, and 1% high and 13% for 53 coordination numbers. Between like materials the Tauc gap did no better than predicting no change. There were too few cases to judge dielectric constant κ. No formation energy or thermal conductivity was compared.", "properties": {"density": {"bar": "met", "least_change_taken_as_resolved": "10%"}, "Young's modulus": {"bar": "missed, with an error in a change of 20%, against a bar of 13% and 44% for predicting no change", "least_change_taken_as_resolved": "22%"}, "refractive index": {"bar": "missed, with an error in a change of 11%, against a bar of 3.5% and 22% for predicting no change", "least_change_taken_as_resolved": "13%"}, "mean bond length": {"bar": "missed, with an error in a change of 2.7% among films, against a bar of 2% and 22% for predicting no change", "least_change_taken_as_resolved": "4%"}, "mean coordination number": {"bar": "missed, with an error in a change of 13% (15% among films), against a bar of 10% and 69% for predicting no change", "least_change_taken_as_resolved": "17%"}}, "failed": {"Tauc gap, between like materials": "an error in a change of 29%, against a bar of 9% and 24% for predicting no change"}}, "remarks": ["Tauc's line is fitted to the cells' mean r²SCAN spectrum of independent electrons, raised by that much, where α is 100,000 to 400,000 cm⁻¹."], "density_g_per_cm3": {"mean": 4.746, "standard_error": 0.035, "cells": 6}, "youngs_modulus_gpa": {"mean": 29.444, "standard_error": 1.095, "cells": 6}, "refractive_index": {"mean": 3.4, "standard_error": 0.056, "cells": 4}, "static_dielectric_constant": {"mean": 19.137, "standard_error": 0.875, "cells": 3}, "tauc_gap_ev": {"mean": 0.978, "standard_error": 0.093, "cells": 4}, "mean_coordination": {"mean": 2.957, "standard_error": 0.008, "cells": 6}, "mean_bond_length_angstrom": {"mean": 2.491, "standard_error": 0.012, "cells": 6}, "formation_energy_ev_per_atom": {"mean": -0.134, "standard_error": 0.002, "cells": 6}, "reuss_lower_bound_on_youngs_modulus_gpa": 26.359, "neighbours": {"Ge": {"Ge": {"number": 0.868, "median_distance_angstrom": 2.536}, "Se": {"number": 2.646, "median_distance_angstrom": 2.484}}, "Se": {"Ge": {"number": 2.442, "median_distance_angstrom": 2.484}}}, "spectrum": {"note": "Near and below the gap it includes the defect states that so fast a quench leaves.", "photon_energy_ev": [0.5, 1.0, 1.5, 2.0, 2.5, 3.0, 3.5, 4.0], "epsilon_2": [0.766, 1.242, 3.163, 5.228, 7.366, 9.324, 10.78, 11.844]}, "notes_on_the_results": {"remarks": ["Cell 3 gave no response to a field. Its gap in r²SCAN is under 0.25 eV, which is too narrow for a finite field.", "HSE06's highest filled and lowest empty levels at Γ, which may be a defect's, lie 1.05, 1.17, 0.48, 0.84 eV apart in the cells. It puts the six levels on each side of the gap 0.38 eV further apart, on average, than r²SCAN does.", "The cells' own indices are 3.285, 3.317, 3.494, 3.497, and those cells' mean density is 4.777 g/cm³."]}, "run_times": ["melt and quench on a learned NEP in LAMMPS, and an anneal on PET-MAD-S 1.6, 6 runs (100 atoms): 841 to 1,242 s each on 4 vCPUs (AMD EPYC, Intel Xeon).", "r²SCAN+rVV10 relaxation in VASP, 6 runs (100 atoms): 510 to 1,017 s each on 16 vCPUs (AMD EPYC, Intel Xeon).", "r²SCAN response to a field in VASP, 3 runs (100 atoms): 1,156 to 1,528 s each on 16 vCPUs (AMD EPYC, Intel Xeon).", "r²SCAN+rVV10 force constants in VASP, 3 runs (100 atoms): 444 to 748 s each on 16 vCPUs (AMD EPYC).", "r²SCAN+rVV10 elastic constants in VASP, 6 runs (100 atoms): 583 to 904 s each on 16 vCPUs (AMD EPYC, Intel Xeon).", "HSE06 levels in VASP, 4 runs (100 atoms): 135 to 229 s each on 16 vCPUs (AMD EPYC, Intel Xeon).", "r²SCAN optical spectrum in VASP, 4 runs (100 atoms): 331 to 587 s each on 16 vCPUs (AMD EPYC, Intel Xeon).", "r²SCAN response to a field in VASP, with no result: 46 s on 16 vCPUs (Intel Xeon)."]}